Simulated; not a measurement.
{"conductor": "NiSi (MnP type)", "space_group": "Pnma", "boundary": "(110) twin boundary", "disorientation_deg": 67, "guest": "S in place of Si", "series": ["The resistance that guests add to the (110) twin boundary of NiSi (MnP type)", "The resistance that S adds to conductors' grain boundaries"], "method": "Landauer transmission at zero bias between two semi-infinite perfect crystals, from plane-wave PAW DFT in our DFT code, in r²SCAN, PBEsol and LAK (the meta-GGA of Lebeda, Aschebrock and Kümmel), all on one structure. The junction's potential comes from a slab of 138 atoms, with about 15 Å or more of each crystal, k-points that span 38 Å or more, a Gaussian smearing of 0.1 eV and no search for lower electronic states. Each crystal's potential comes from a bulk run of its own. The plane waves fade out smoothly around 480 eV in r²SCAN, 360 eV in PBEsol and 570 eV in LAK. The conductance per area, G, is averaged over the electrons' energies at 300 K, with the atoms at rest, and is summed over 815 inequivalent k-points in r²SCAN, which the program refined. With G₁ and G₂ the perfect crystals' ballistic conductances, the specific resistance is 1/G − (1/G₁ + 1/G₂)/2, a formula that takes the arriving electrons' directions to be randomised. 1 fΩ m² is 10⁻¹⁵ Ω m². Those sizes and methods are of the cell with 2.94 guests per nm². The clean boundary has the same cutoffs, in its own repeat.", "structure_found_by": "The clean boundary is flat, ordered and at 0 K. 999 trials on interatomic potentials, ranked by the learned potential PET-MAD, proposed its forms, at the crystal's own composition. r²SCAN relaxed the best in a periodic bicrystal, whose boundaries are about 13 Å apart, and this is the lowest that ended soundly, or the simplest that ties with it. It was then set between two perfect crystals at r²SCAN's lattice, which were held at the offset of that bicrystal's grains, and r²SCAN relaxed the 18 Å between them again, in a slab with about 7 Å or more of each. At 1.47 guests per nm², a learned potential proposed the guest's sites, r²SCAN relaxed 5 of them, and the lowest sound one was taken. Each denser cell starts from that site in a smaller repeat, with no new search, so it needn't be the lowest form at its coverage, and whether it would form wasn't calculated. Every cell was relaxed as a bicrystal with guests at one of its two boundaries, whose grains could part and slide, and then between perfect crystals as the clean one was. The guests are an ordered array, and not a random one. The dilute guest had no moment over 0.1 μB, so no cell has spin.", "tests": "On 15 ordered grain boundaries in 11 conductors, 25 Å of each crystal in the slab changed the resistance by at most 0.5%. Relaxing a region about 10 Å thicker around each of those boundaries changed its resistance by at most 2%. As a second code, SIESTA with TBtrans repeated 200 of our smaller ordered boundaries in PBEsol, on the same structures and by the same formula. Of those, 95 had a guest, and 183 were drawn at random. It gave no result on 2 more. Our DFT code's whole resistance differed from SIESTA's by a median 1.3%, and by at most 20%. In seven null tests, in which the guest was the host's own atom in a shaken supercell, the resistance came within 1.5% of the clean boundary's, and our margin for a real change is twice that. Without the refined run, what the guests add in the main method moved by a median 0.2% of the clean boundary's resistance, and by at most 3%, in 51 cells of 19 cases. A null test at copper's coherent twin was then 3.6% off, so without that run the margin is 7% at a boundary that reflects under a tenth.", "lab_check": "We found no usable measurement of what a known amount of an impurity adds to a boundary's resistance. On elemental metals' clean boundaries this method missed its lab check, as in earlier studies, since real polycrystals resisted up to several times as much.", "the_dilute_site": {"about": "In r²SCAN, PBEsol and RPBE, on r²SCAN's structures, scaled to each method's lattice, at a fixed length and at 0 K. A negative energy favours the boundary over the guest's lowest such site in the bulk. In 20 tests, twice the area moved such an energy by about 0.04 eV on average (3 to 6% of the mean size), and by 0.2 eV at most. The lab check above isn't of these energies.", "sort": "in place of Si", "distance_from_the_boundary's_plane_A": 2.17, "segregation_energy_eV": {"r²SCAN": -0.3, "PBEsol": -0.24, "RPBE": -0.25}}, "by_coverage": [{"guests_per_nm2": 1.47, "guests'_spacing_along_their_rows_and_between_those_A": [8.3, 8.2], "doubts": ["Some of these results are doubtful; see the notes after them."], "results": {"r²SCAN": {"specific_resistance_fOhm_m2": 1.36, "conductance_per_fOhm_m2": 0.3326, "perfect_crystal's_ballistic_conductance_per_fOhm_m2": 0.606, "percent_of_channels_reflected": 45.1, "program's_estimate_of_the_k_sum's_error_in_the_conductance_percent": 0.8}, "PBEsol": {"specific_resistance_fOhm_m2": 1.29, "conductance_per_fOhm_m2": 0.3434, "perfect_crystal's_ballistic_conductance_per_fOhm_m2": 0.617, "percent_of_channels_reflected": 44.4, "program's_estimate_of_the_k_sum's_error_in_the_conductance_percent": 0.8}, "LAK": {"specific_resistance_fOhm_m2": 1.4, "conductance_per_fOhm_m2": 0.3257, "perfect_crystal's_ballistic_conductance_per_fOhm_m2": 0.599, "percent_of_channels_reflected": 45.6, "program's_estimate_of_the_k_sum's_error_in_the_conductance_percent": 0.8}}, "clean_boundary's_specific_resistance_fOhm_m2": {"r²SCAN": 1.17, "PBEsol": 1.15, "LAK": 1.19}, "added_resistance_fOhm_m2": {"r²SCAN": 0.19, "PBEsol": 0.14, "LAK": 0.21}, "added_as_percent_of_the_clean": {"r²SCAN": 16, "PBEsol": 13, "LAK": 18}, "agreement": "All 3 methods with a value have it raise the resistance, by 13% to 18%.", "in_r²SCAN": {"guest's_neighbours_within_1.25_times_its_shortest_bonds_A": {"Ni": [2.22, 2.33, 2.36, 2.36, 2.38, 2.48], "Si": [2.66, 2.79]}, "widening_over_the_clean_boundary_A": 0.02, "grains'_slide_from_the_start_A": 0.01, "largest_change_in_a_distance_under_3.5_A_from_the_start_A": 0.01, "guest's_Bader_charge_e": -0.69}, "notes_on_the_results": {"doubts": ["In r²SCAN and PBEsol and LAK this cell or the clean one lacks the second, refined self-consistent run, so their difference is less sure."]}}, {"guests_per_nm2": 2.94, "guests'_spacing_along_their_rows_and_between_those_A": [5.6, 6.1], "doubts": ["Some of these results are doubtful; see the notes after them."], "results": {"r²SCAN": {"specific_resistance_fOhm_m2": 1.63, "conductance_per_fOhm_m2": 0.3046, "perfect_crystal's_ballistic_conductance_per_fOhm_m2": 0.605, "percent_of_channels_reflected": 49.6, "program's_estimate_of_the_k_sum's_error_in_the_conductance_percent": 0.8}, "PBEsol": {"specific_resistance_fOhm_m2": 1.55, "conductance_per_fOhm_m2": 0.3149, "perfect_crystal's_ballistic_conductance_per_fOhm_m2": 0.616, "percent_of_channels_reflected": 48.9, "program's_estimate_of_the_k_sum's_error_in_the_conductance_percent": 0.8}, "LAK": {"specific_resistance_fOhm_m2": 1.68, "conductance_per_fOhm_m2": 0.2991, "perfect_crystal's_ballistic_conductance_per_fOhm_m2": 0.599, "percent_of_channels_reflected": 50.1, "program's_estimate_of_the_k_sum's_error_in_the_conductance_percent": 0.8}}, "clean_boundary's_specific_resistance_fOhm_m2": {"r²SCAN": 1.17, "PBEsol": 1.15, "LAK": 1.19}, "added_resistance_fOhm_m2": {"r²SCAN": 0.46, "PBEsol": 0.4, "LAK": 0.49}, "added_as_percent_of_the_clean": {"r²SCAN": 39, "PBEsol": 35, "LAK": 41}, "agreement": "All 3 methods with a value have it raise the resistance, by 35% to 41%.", "in_r²SCAN": {"guest's_neighbours_within_1.25_times_its_shortest_bonds_A": {"Ni": [2.22, 2.32, 2.33, 2.38, 2.38, 2.54], "Si": [2.62, 2.8]}, "widening_over_the_clean_boundary_A": 0.04, "grains'_slide_from_the_start_A": 0.06, "largest_change_in_a_distance_under_3.5_A_from_the_start_A": 0.08, "guest's_Bader_charge_e": -0.7}, "notes_on_the_results": {"doubts": ["In r²SCAN and PBEsol and LAK this cell or the clean one lacks the second, refined self-consistent run, so their difference is less sure."]}}], "the_boundary": {"about": "In r²SCAN, for the clean boundary in the periodic bicrystal. A bond joins unlike atoms within 2.94 Å. An atom is disturbed if its neighbours lie, as a root mean square, over a tenth of the shortest bond from their places in either grain.", "lattice_constants_A": [5.111, 3.345, 5.569], "energy_J_m2": 0.647, "excess_volume_A3_per_A2": -0.05, "repeat's_area_A2": 34.0, "the_boundary's_plane_is": "a glide plane", "disturbed_atoms_per_nm2": 35.3, "net_bonds_missing_per_nm2": 0.0, "shortest_distances_A": {"bicrystal": {"Ni–Ni": 2.6, "Ni–Si": 2.25, "Si–Si": 2.5}, "bulk": {"Ni–Ni": 2.64, "Ni–Si": 2.26, "Si–Si": 2.65}}}, "structure_at_2.94_guests_per_nm2": {"guest's_place_among_the_atoms_between_counted_from_0": 19, "repeat_in_the_plane_A": [[5.5689, 0.0, 0.0], [0.0, 6.1081, 0.0]], "lower_crystal": {"fills_the_heights_below_A": 3.46, "vectors_A": [[5.5689, 0.0, 0.0], [0.0, 6.1081, 0.0], [0.0, -1.8314, 2.7987]], "atoms_A": [["Ni", 8.011, 5.091, 5.58], ["Ni", 5.226, 6.248, 8.336], ["Ni", 5.907, 8.386, 9.735], ["Ni", 8.691, 7.229, 6.98], ["Si", 4.639, 5.823, 6.059], ["Si", 7.423, 5.516, 7.857], ["Si", 9.279, 7.654, 9.257], ["Si", 6.495, 7.961, 7.459]]}, "atoms_between_A": [["Si", 3.721, 5.22, 3.655], ["Ni", 0.34, 5.941, 4.145], ["Ni", 3.126, 2.966, 4.174], ["Si", 0.93, 3.697, 4.661], ["Si", 1.852, 1.255, 5.054], ["Ni", 5.221, 1.992, 5.518], ["Ni", 2.45, 5.105, 5.568], ["Si", 4.66, 5.845, 6.094], ["Si", 3.702, 3.387, 6.448], ["Ni", 0.32, 4.107, 6.973], ["Ni", 3.119, 1.132, 6.985], ["Si", 0.908, 1.826, 7.427], ["Si", 1.875, 5.509, 7.809], ["Ni", 2.411, 3.266, 8.363], ["Ni", 5.24, 0.114, 8.376], ["Si", 4.576, 4.015, 8.886], ["Si", 3.693, 1.559, 9.256], ["Ni", 0.302, 2.341, 9.634], ["Ni", 3.083, 5.416, 9.801], ["S", 0.949, 0.002, 10.386], ["Si", 1.861, 3.659, 10.603], ["Ni", 2.42, 1.458, 11.195], ["Ni", 5.235, 4.352, 11.226], ["Si", 4.53, 2.22, 11.561], ["Si", 3.761, 5.91, 12.181], ["Ni", 3.071, 3.718, 12.54], ["Ni", 0.299, 0.653, 12.58], ["Si", 0.939, 2.886, 12.971], ["Si", 1.771, 5.298, 13.575], ["Ni", 2.462, 1.371, 13.86], ["Ni", 5.187, 4.585, 13.899], ["Si", 4.621, 0.731, 14.493], ["Si", 3.682, 3.118, 14.786], ["Ni", 0.35, 2.44, 15.293], ["Ni", 3.123, 5.403, 15.44], ["Si", 0.908, 4.66, 15.848], ["Si", 1.852, 1.03, 16.186], ["Ni", 5.226, 0.275, 16.727], ["Ni", 2.447, 3.249, 16.761], ["Si", 4.631, 2.537, 17.204], ["Si", 3.72, 4.954, 17.661], ["Ni", 0.344, 4.233, 18.107], ["Ni", 3.124, 1.107, 18.124], ["Si", 0.936, 0.384, 18.632], ["Si", 1.866, 2.824, 19.026], ["Ni", 5.231, 2.096, 19.489], ["Ni", 2.445, 5.093, 19.561], ["Si", 4.647, 4.351, 20.036], ["Si", 3.719, 0.694, 20.42], ["Ni", 0.346, 6.069, 20.911], ["Ni", 3.129, 2.939, 20.946], ["Si", 0.931, 2.214, 21.419]], "upper_crystal": {"fills_the_heights_above_A": 21.624, "vectors_A": [[-5.5689, 0.0, 0.0], [0.0, -6.1081, 0.0], [0.0, 1.8314, 2.7987]], "atoms_A": [["Ni", -2.444, 1.107, 18.147], ["Ni", 0.341, -0.05, 20.903], ["Ni", -0.34, -2.188, 22.302], ["Ni", -3.124, -1.031, 19.547], ["Si", 0.929, 0.375, 18.626], ["Si", -1.856, 0.682, 20.424], ["Si", -3.712, -1.456, 21.823], ["Si", -0.927, -1.763, 20.026]]}}, "run_times": ["r²SCAN relaxation between two leads, in our DFT code (92 atoms): 12 s on one H200.", "r²SCAN relaxation of a bicrystal and its third vector, in our DFT code (144 atoms): 193 s on 32 vCPUs (Intel Xeon).", "r²SCAN relaxation of a bicrystal and its third vector, in our DFT code (144 atoms): 18 s on one H200.", "r²SCAN relaxation between two leads, in our DFT code, 2 runs (92 to 184 atoms): 181 to 247 s each on 32 vCPUs (AMD EPYC, Intel Xeon).", "r²SCAN transmission in our DFT code, 3 runs (138 to 276 atoms): 1,313 to 3,816 s each on 32 vCPUs (AMD EPYC, Intel Xeon).", "PBEsol transmission in our DFT code, 3 runs (138 to 276 atoms): 1,880 to 3,290 s each on 32 vCPUs (AMD EPYC, Intel Xeon).", "LAK transmission in our DFT code, 3 runs (138 to 276 atoms): 1,605 to 18,406 s each on 32 vCPUs (AMD EPYC, Intel Xeon).", "r²SCAN relaxation of a bicrystal and its third vector, in our DFT code, 2 runs (72 atoms): 42 to 76 s each on 16 vCPUs (AMD EPYC)."]}